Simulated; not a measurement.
{"formula": "LiTl2MoCl6", "space_group": "R-3m", "property": "magnetic ground state among collinear orders", "method": {"name": "r²SCAN+U+rVV10 (U = 2.7 eV on Mo)", "program": "dft", "known_error": "On oxides and halides with a U in our tests, it told rightly whether a magnet has a net moment or is an antiferromagnet in 158 of 184, missed measured ordered moments by 0.3 μB on average, and gave an order to 10 of 11 that really have none. Its competing phases and elements may have used any of our builds. Put on one zero, their energies agreed within 0.13 meV per atom in nine of ten, but about one magnetic run in fifty ended in another state."}, "notes": ["The moments are spins alone, and a site's is that within a sphere whose radius is about 0.4 of its atom's shortest bond. That holds only a third to three quarters of a 4d or 5d ion's spin.", "A label such as Mo1 counts that element's sites, in the structure's order.", "The values with spin–orbit coupling rest on a further run, with no atom moved and the spins started along c. All the others leave it out."], "caution": "Some of these results are doubtful; see the notes after them.", "structure": {"cell": {"a": 6.956, "c": 35.1}, "sites": [["Li", "6c", 0, 0, 0.0862], ["Tl", "6c", 0, 0, 0.2055], ["Tl", "6c", 0, 0, 0.3726], ["Mo", "3a", 0, 0, 0], ["Mo", "3b", 0, 0, 0.5], ["Cl", "18h", 0.165, 0.835, 0.9587], ["Cl", "18h", 0.1656, 0.8344, 0.5404]], "relaxed_in": "r²SCAN+U+rVV10 (U = 2.7 eV on Mo)", "starting_structure": "a calculated one from the Alexandria database"}, "values": {"magnetic_order": "antiferromagnetic", "kind_of_order_is_decided_in_this_method": true, "net_moment_μB_per_formula_unit": 0.0, "site_moments_μB": {"Mo1": [2.12, -2.12], "Mo2": [2.11, -2.11]}, "with_spin_orbit": {"sizes_of_spin_moments_μB": {"Mo": 2.11}}, "without_it_on_the_same_k_points": {"sizes_of_spin_moments_μB": {"Mo": 2.11}}, "list_of_orders": [{"order": "the ground state's order (spins opposed in 2/3 of the Mo1–Mo1 pairs at 6.96 Å, 2/3 of the Mo2–Mo2 pairs at 6.96 Å and 2/3 of the Mo1–Mo2 pairs at 7.10 Å)", "energy_meV_per_magnetic_atom": -2.5}, {"order": "spins opposed in 2/3 of the Mo1–Mo1 pairs at 6.96 Å, 2/3 of the Mo2–Mo2 pairs at 6.96 Å and half of the Mo1–Mo2 pairs at 7.10 Å", "energy_meV_per_magnetic_atom": -2.5}, {"order": "spins opposed in 2/3 of the Mo1–Mo1 pairs at 6.96 Å, 2/3 of the Mo2–Mo2 pairs at 6.96 Å and 1/3 of the Mo1–Mo2 pairs at 7.10 Å", "energy_meV_per_magnetic_atom": -2.4}, {"order": "parallel spins", "energy_meV_per_magnetic_atom": 0}]}, "ground_state": {"method": "r²SCAN+U+rVV10", "program": "dft", "energy_above_hull_meV_per_atom": 0}, "notes_on_the_results": {"notes": ["By their coarse meshes of k-points, the list's energies can be several meV off.", "Spins are opposed in 2/3 of the Mo1–Mo1 pairs at 6.96 Å and in 2/3 of the Mo2–Mo2 pairs at 6.96 Å. The spins form alternating (110) layers, 3.5 Å apart. With its spins parallel, the net moment is 3.00 μB per formula unit, which counts the spin outside the spheres too.", "This is the lowest state found from eight collinear starts. The list's distances and energies, per Mo, are from rougher runs with fewer k-points, on the structure relaxed from parallel spins. With the full k-points, and relaxed only where that promised a gain, this state lies 2.5 meV per Mo below parallel spins. Relaxing this order promised next to no gain, so its structure is the one to which the parallel start relaxed. The list leaves out further states, from −1.2 up.", "The ground state's band edges weren't searched for again with spin–orbit coupling, so its gap with that may be too wide.", "The gap in r²SCAN+U+rVV10 may be too narrow, but a U on Mo or W can also open a gap in a crystal that is really a metal."]}}